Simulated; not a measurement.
{"formula": "MgZnO2", "space_group": "Pmc2_1", "property": "a dopant's or impurity's charge states, levels and formation energy", "of": {"defect": "interstitial Pd"}, "series": ["Guests between the atoms in MgZnO2 (Pmc2_1)", "Pd between the atoms in different crystals"], "results": {"r²SCAN": {"method": {"name": "r²SCAN supercell at one k-point, searched from several starting structures in PBEsol, corrected for its size, and set against HSE06's band edges, with the energies of the states that are stable or nearly so from a larger supercell of 160 atoms", "program": "VASP 6.6.1 for the supercells and the alignment of the band edges, and our DFT code for the host's permittivities, gap in HSE06 and competing phases, with our own scripts for the search, the relaxations and the size correction", "known_error": "As it's run here, against 10 measured levels of interstitials (all in Si or Ge), this method was 0.08 eV off on average, or 7% of the gap (18% at worst), where guessing mid-gap is 27% off. Any that it didn't find in the gap (2) count as at its edge. That passed our mark. As it's run here, against 33 measured levels of 4d and 5d metals on a site (21 in Si or Ge), this method was 0.18 eV off on average, or 14% of the gap (35% at worst), and mostly too high, where guessing mid-gap is 26% off. Any that it didn't find in the gap (5) count as at its edge. That passed our mark. The tests of the method as it's run here weren't blind: the calculation, and our rules for which values count, were refined after results on those cases had been seen, though nothing was fitted to them. Formation energies were checked only for 8 interstitial 3d metals in Si, and were 0.43 eV (16%) from measured ones on average, and mostly too low.", "formation_energies": "They are VASP's, all lowered by 0.12 eV, which is our DFT code's difference from it on single points at a charge of +1, each with its own elements. That is because VASP's PAW files here are lighter."}, "values": {"host_band_gap_in_HSE06_eV": 3.87, "stable_charges": [3, 2, 1, 0], "further_charges_may_be_stable": true, "transition_levels": [{"charges": "+3/+2", "above_valence_band_eV": 0.52, "below_conduction_band_eV": 3.35}, {"charges": "+2/+1", "above_valence_band_eV": 1.4, "below_conduction_band_eV": 2.46}, {"charges": "+1/0", "above_valence_band_eV": 2.02, "below_conduction_band_eV": 1.85}], "formation_energy_with_fermi_level_at_valence_band_top_eV": {"+4": 0.16, "+3": 0.13, "+2": 0.65, "+1": 2.05, "0": 4.07}, "formation_energy_with_fermi_level_in_mid_gap_eV": 3.98, "growth_for_these_energies": {"favours_the_defect": "most", "chemical_potentials_from_elements_at_0_K_eV": {"Pd": 0.0}, "in_equilibrium_with": ["elemental Pd"]}, "unpaired_electrons": {"+3": 1, "+2": null, "+1": 1, "0": 0}, "capture_of_a_carrier": {"charge_before": 0, "captures": "hole", "zero_phonon_line_eV": 2.02, "relaxation_energy_eV": 0.68, "mean_phonon_energy_meV": null, "huang_rhys_factor": null, "classical_barrier_to_nonradiative_capture_eV": null, "emission_peak_if_radiative_eV": 1.33, "emission_width_at_300_K_eV": 0.49}}, "bader_charges": {"method": "Bader's partition of r²SCAN's density in our DFT code, on VASP's structures and spins, in units of e. They are usually much smaller than formal charges.", "by_the_cell's_charge": {"+3": {"guest": 0.98, "nearest_neighbours": [{"element": "Mg", "count": 1, "mean_charge": 1.74, "in_the_perfect_crystal": 1.74}, {"element": "Zn", "count": 1, "mean_charge": 1.27, "in_the_perfect_crystal": 1.27}, {"element": "O", "count": 6, "mean_charge": -1.32, "in_the_perfect_crystal": -1.5}]}, "+2": {"guest": 0.8, "nearest_neighbours": [{"element": "Mg", "count": 1, "mean_charge": 1.74, "in_the_perfect_crystal": 1.74}, {"element": "Zn", "count": 2, "mean_charge": 1.24, "in_the_perfect_crystal": 1.27}, {"element": "O", "count": 6, "mean_charge": -1.39, "in_the_perfect_crystal": -1.5}]}, "+1": {"guest": 0.29, "nearest_neighbours": [{"element": "Mg", "count": 2, "mean_charge": 1.72, "in_the_perfect_crystal": 1.74}, {"element": "O", "count": 2, "mean_charge": -1.34, "in_the_perfect_crystal": -1.5}]}, "0": {"guest": -0.06, "nearest_neighbours": [{"element": "Zn", "count": 1, "in_the_perfect_crystal": 1.27}, {"element": "O", "count": 2, "mean_charge": -1.4, "in_the_perfect_crystal": -1.5}]}}}, "second_code": {"method": "Our DFT code repeated the stable states in r²SCAN as single points on VASP's structures and spins, with its own PAW files and its own energies of the elements. It then searched each for a lower electronic state, with the spin free and the atoms held. The structures, the band edges, any change in a larger supercell and any hydrogen-like estimate are taken from the first calculation, so those aren't checked.", "levels_above_valence_band": {"(+3/+2)": {"VASP_eV": 0.52, "dft_eV": 0.53, "difference_as_percent_of_the_gap": 0.3}, "(+2/+1)": {"VASP_eV": 1.4, "dft_eV": 1.46, "difference_as_percent_of_the_gap": 1.5}, "(+1/0)": {"VASP_eV": 2.02, "dft_eV": 2.04, "difference_as_percent_of_the_gap": 0.7}}, "formation_energy_from_the_elements_in_mid_gap": {"VASP_eV": 4.11, "dft_eV": 3.98, "difference_as_percent": -3.0}, "search_by_charge": {"+3": "It found no state more than 0.05 eV lower.", "+2": "It found no state more than 0.05 eV lower.", "+1": "It found no state more than 0.05 eV lower.", "0": "It found no state more than 0.05 eV lower."}}, "g0w0": {"method": "Our DFT code ran G₀W₀ from r²SCAN, without spin–orbit coupling, on the host's own cell, with a k-mesh of 4×3×3, and on the defect's closed shells, with the supercell's 64 sites and one k-point. A closed shell's quasiparticle gives the level with the atoms held, and our own code corrects that for the cell's size, taking its charge as a point. VASP's energy of the relaxation that follows is added where an electron leaves, and subtracted where one arrives. A level that takes several electrons at once is the mean of its steps. These levels weren't converged in the cell's size or checked against measurements, and a d or f level can depend strongly on the functional from which G₀W₀ starts.", "host's_gap_eV": 4.8, "levels": {"(+1/0)": {"r²SCAN's_level_as_percent_of_HSE06's_gap": 52, "G₀W₀'s_level_above_its_valence_band_eV": 2.47, "as_percent_of_its_gap": 52, "steps": [{"from_charge": 0, "to_charge": 1, "G₀W₀'s_level_with_the_atoms_held_eV": 1.77, "change_in_a_larger_supercell_eV": -0.29}]}}}}, "HSE06": {"method": {"name": "HSE06 supercell at one k-point, with the atoms relaxed from where r²SCAN left them after a search in PBEsol, and corrected for its size, with r²SCAN's changes of energy in a larger supercell of 160 atoms", "program": "Our DFT code, after the semilocal runs in VASP 6.6.1, with our own scripts for the search, the relaxations and the size correction", "known_error": "As it's run here, against 9 measured levels of interstitials (all in Si or Ge), this method was 0.13 eV off on average, or 12% of the gap (28% at worst), where guessing mid-gap is 26% off. Any that it didn't find in the gap (2) count as at its edge. That missed our pass mark, since it lacked over a fifth of the levels. It gave no value for 1 more. As it's run here, against 33 measured levels of 4d and 5d metals on a site (21 in Si or Ge), this method was 0.12 eV off on average, or 10% of the gap (32% at worst), and mostly too high, where guessing mid-gap is 26% off. Any that it didn't find in the gap (6) count as at its edge. That passed our mark. The tests of the method as it's run here weren't blind: the calculation, and our rules for which values count, were refined after results on those cases had been seen, though nothing was fitted to them."}, "values": {"host_band_gap_eV": 3.87, "stable_charges": [3, 2, 1, 0], "further_charges_may_be_stable": true, "transition_levels": [{"charges": "+3/+2", "above_valence_band_eV": 0.32, "below_conduction_band_eV": 3.54}, {"charges": "+2/+1", "above_valence_band_eV": 1.31, "below_conduction_band_eV": 2.55}, {"charges": "+1/0", "above_valence_band_eV": 2.17, "below_conduction_band_eV": 1.7}], "capture_of_a_carrier": {"charge_before": 0, "captures": "hole", "zero_phonon_line_eV": 2.17, "relaxation_energy_eV": 0.9, "mean_phonon_energy_meV": null, "huang_rhys_factor": null, "classical_barrier_to_nonradiative_capture_eV": null, "emission_peak_if_radiative_eV": 1.28, "emission_width_at_300_K_eV": 0.56}}}, "DD-RSH-CAM": {"method": {"name": "DD-RSH-CAM supercell at one k-point, with the atoms relaxed from where r²SCAN left them after a search in PBEsol, and corrected for its size, with r²SCAN's changes of energy in a larger supercell of 160 atoms", "program": "Our DFT code, after the semilocal runs in VASP 6.6.1, with our own scripts for the search, the relaxations and the size correction", "known_error": "As it's run here, against 9 measured levels of interstitials (all in Si or Ge), this method was 0.23 eV off on average, or 20% of the gap (54% at worst), and mostly too high, where guessing mid-gap is 26% off. Any that it didn't find in the gap (2) count as at its edge. That missed our pass mark, since it lacked over a fifth of the levels. It gave no value for 1 more. As it's run here, against 31 measured levels of 4d and 5d metals on a site (21 in Si or Ge), this method was 0.17 eV off on average, or 13% of the gap (32% at worst), and mostly too high, where guessing mid-gap is 25% off. Any that it didn't find in the gap (6) count as at its edge. That passed our mark. It gave no value for 2 more. The tests of the method as it's run here weren't blind: the calculation, and our rules for which values count, were refined after results on those cases had been seen, though nothing was fitted to them."}, "values": {"host_band_gap_eV": 5.73, "stable_charges": [4, 3, 2, 1, 0], "further_charges_may_be_stable": true, "transition_levels": [{"charges": "+4/+3", "above_valence_band_eV": 0.91, "below_conduction_band_eV": 4.83}, {"charges": "+3/+2", "above_valence_band_eV": 1.16, "below_conduction_band_eV": 4.58}, {"charges": "+2/+1", "above_valence_band_eV": 2.68, "below_conduction_band_eV": 3.05}, {"charges": "+1/0", "above_valence_band_eV": 3.84, "below_conduction_band_eV": 1.89}], "capture_of_a_carrier": {"charge_before": 2, "captures": "electron", "zero_phonon_line_eV": 3.05, "relaxation_energy_eV": 1.63, "mean_phonon_energy_meV": null, "huang_rhys_factor": null, "classical_barrier_to_nonradiative_capture_eV": null, "emission_peak_if_radiative_eV": 1.42, "emission_width_at_300_K_eV": null}}}}, "formation_energy_from_the_elements_in_mid_gap": {"about": "The guest comes from its element at 0 K, and any atom that it replaces returns to its own, so no compound limits their chemical potentials. The Fermi level is in the middle of HSE06's gap, and each method has its own lowest charge there. The elements have r²SCAN's structures and magnetic orders in each method, but for weak moments and moves worth under 0.05 eV, and any change that r²SCAN found in a larger supercell is added in each. Unless it's noted otherwise, the r²SCAN and rev-vdW-DF2 values are VASP's, shifted by our DFT code's difference from it on single points in r²SCAN. The HSE06 value comes from the same code and supercells as its levels, with no dispersion forces. The rev-vdW-DF2 value comes from single points in VASP on r²SCAN's structures and spins, at each charge within 0.5 eV of the lowest in r²SCAN. HSE06's and rev-vdW-DF2's formation energies haven't been checked against measurements. The charge in mid-gap is +1 in r²SCAN, +1 in HSE06, 0 in rev-vdW-DF2. HSE06's value rests on elemental Pd, and a hybrid is poorly suited to a metal with partly filled d bands.", "r²SCAN": {"program": "VASP, shifted towards our DFT code", "charge": 1, "energy_eV": 3.98}, "HSE06": {"program": "our DFT code", "charge": 1, "energy_eV": 3.84, "by_charge_with_fermi_level_at_valence_band_top_eV": {"+3": 0.27, "+2": 0.59, "+1": 1.9, "0": 4.08}}, "rev-vdW-DF2": {"program": "VASP, shifted towards our DFT code", "charge": 0, "energy_eV": 4.16}, "agreement": {"on_the_sign": "they agree", "spread_eV": 0.32, "spread_as_percent_of_the_mean_size": 8}}, "explaining_quantities": {"about": "These are for the first supercell, and the charges that came out stable, except those whose energy is only an estimate. Each functional relaxes from the last one's structure, and stops once it's predicted to gain under 8 meV more (16 in r²SCAN, after its first step), so distances may be a few hundredths of an Å off its own minimum, or still the last one's. One k-point can split bonds that should be equal, by as much as 6% for a soft centre in a narrow gap, and so a splitting of that size doesn't show a real distortion. A guest's move off its site may be false too. Orbitals are Kohn–Sham ones at the supercell's one k-point, which misses the band edges, and count from that functional's own valence-band top with no correction for the cell's charge, so they aren't transition levels. The nearest atoms needn't all be bonded.", "host_band_edges_on_r²SCAN's_structure_with_the_mean_potentials_aligned": {"r²SCAN": {"valence_band_top_eV": 0.0, "conduction_band_bottom_eV": 2.66}, "HSE06": {"valence_band_top_eV": -0.92, "conduction_band_bottom_eV": 2.95}}, "host_static_permittivity_in_r²SCAN_principal_values": [6.5, 6.9, 7.7], "r²SCAN": {"moments_and_shares": "within VASP's atomic spheres", "by_charge": {"+3": {"nearest_atoms_Å": {"O": [2.04, 2.1, 2.11, 2.18, 2.28, 2.34], "Mg": [2.44, 2.55], "Zn": [2.45]}, "largest_move_of_a_host_atom_Å": 0.88, "the_cell's_moment_μB": 1, "moment_on_the_guest_μB": 0.54, "highest_filled_orbital": {"eV": 0.31, "percent_on_the_guest": 39}, "lowest_empty_orbital": {"eV": 1.23, "percent_on_the_guest": 50}}, "+2": {"is_settled": false, "nearest_atoms_Å": {"O": [2.14, 2.24, 2.26, 2.29, 2.3, 2.47], "Mg": [2.47], "Zn": [2.47, 2.49]}, "largest_move_of_a_host_atom_Å": 0.82, "the_cell's_moment_μB": 2, "moment_on_the_guest_μB": 1.22, "highest_filled_orbital": {"eV": 0.21, "percent_on_the_guest": 46}, "lowest_empty_orbital": {"eV": 1.79, "percent_on_the_guest": 67}}, "+1": {"nearest_atoms_Å": {"O": [2.03, 2.11], "Mg": [2.4, 2.47]}, "largest_move_of_a_host_atom_Å": 1.18, "the_cell's_moment_μB": 1, "moment_on_the_guest_μB": 0.64, "highest_filled_orbital": {"eV": 0.71, "percent_on_the_guest": 54}, "lowest_empty_orbital": {"eV": 1.67, "percent_on_the_guest": 66}}, "0": {"nearest_atoms_Å": {"O": [2.03, 2.03], "Zn": [2.25, 2.52]}, "largest_move_of_a_host_atom_Å": 0.84, "the_cell's_moment_μB": 0, "highest_filled_orbital": {"eV": 1.3, "percent_on_the_guest": 56}, "lowest_empty_orbital": {"eV": 3.58, "percent_on_the_guest": 11}}}}, "HSE06": {"moments_and_shares": "Hirshfeld's and Voronoi's, in our DFT code", "by_charge": {"+3": {"nearest_atoms_Å": {"O": [2.02, 2.06, 2.08, 2.15, 2.26, 2.31], "Mg": [2.43], "Zn": [2.45]}, "largest_move_of_a_host_atom_Å": 0.89, "the_cell's_moment_μB": 1, "moment_on_the_guest_μB": 0.55, "highest_filled_orbital": {"eV": 0.39, "percent_on_the_guest": 31}, "lowest_empty_orbital": {"eV": 2.76, "percent_on_the_guest": 46}}, "+2": {"nearest_atoms_Å": {"O": [2.13, 2.22, 2.24, 2.28, 2.28, 2.46], "Zn": [2.46, 2.5], "Mg": [2.47]}, "largest_move_of_a_host_atom_Å": 0.84, "the_cell's_moment_μB": 2, "moment_on_the_guest_μB": 1.26, "highest_filled_orbital": {"eV": 0.28, "percent_on_the_guest": 35}, "lowest_empty_orbital": {"eV": 3.35, "percent_on_the_guest": 60}}, "+1": {"nearest_atoms_Å": {"O": [2.01, 2.08], "Mg": [2.4, 2.47]}, "largest_move_of_a_host_atom_Å": 1.19, "the_cell's_moment_μB": 1, "moment_on_the_guest_μB": 0.69, "highest_filled_orbital": {"eV": 0.9, "percent_on_the_guest": 46}, "lowest_empty_orbital": {"eV": 3.2, "percent_on_the_guest": 57}}, "0": {"nearest_atoms_Å": {"O": [2.01, 2.01], "Zn": [2.26, 2.52]}, "largest_move_of_a_host_atom_Å": 0.84, "the_cell's_moment_μB": 0, "highest_filled_orbital": {"eV": 1.75, "percent_on_the_guest": 47}, "lowest_empty_orbital": {"eV": 4.84, "percent_on_the_guest": 5}}}}, "DD-RSH-CAM": {"moments_and_shares": "Hirshfeld's and Voronoi's, in our DFT code", "by_charge": {"+4": {"nearest_atoms_Å": {"O": [1.95, 1.96, 1.98, 2.02, 2.05, 2.09], "Mg": [2.44]}, "largest_move_of_a_host_atom_Å": 0.88, "the_cell's_moment_μB": 0, "highest_filled_orbital": {"eV": -0.2, "percent_on_the_guest": 0}, "lowest_empty_orbital": {"eV": 5.01, "percent_on_the_guest": 43}}, "+3": {"nearest_atoms_Å": {"O": [1.99, 2.02, 2.06, 2.14, 2.24, 2.3], "Mg": [2.42], "Zn": [2.45]}, "largest_move_of_a_host_atom_Å": 0.9, "the_cell's_moment_μB": 1, "moment_on_the_guest_μB": 0.64, "highest_filled_orbital": {"eV": 0.3, "percent_on_the_guest": 25}, "lowest_empty_orbital": {"eV": 4.88, "percent_on_the_guest": 47}}, "+2": {"nearest_atoms_Å": {"O": [2.12, 2.21, 2.22, 2.27, 2.27, 2.44], "Mg": [2.45], "Zn": [2.46, 2.51]}, "largest_move_of_a_host_atom_Å": 0.86, "the_cell's_moment_μB": 2, "moment_on_the_guest_μB": 1.38, "highest_filled_orbital": {"eV": 0.05, "percent_on_the_guest": 25}, "lowest_empty_orbital": {"eV": 5.93, "percent_on_the_guest": 63}}, "+1": {"nearest_atoms_Å": {"O": [2.02, 2.08], "Mg": [2.38, 2.44]}, "largest_move_of_a_host_atom_Å": 1.2, "the_cell's_moment_μB": 1, "moment_on_the_guest_μB": 0.78, "highest_filled_orbital": {"eV": 0.92, "percent_on_the_guest": 42}, "lowest_empty_orbital": {"eV": 5.57, "percent_on_the_guest": 49}}, "0": {"nearest_atoms_Å": {"O": [2.01, 2.01], "Zn": [2.27, 2.52]}, "largest_move_of_a_host_atom_Å": 0.85, "the_cell's_moment_μB": 0, "highest_filled_orbital": {"eV": 2.29, "percent_on_the_guest": 50}, "lowest_empty_orbital": {"eV": 6.72, "percent_on_the_guest": 4}}}}}, "structure": {"host": {"relaxed_in": "r²SCAN", "relaxed_by": "our DFT code", "cell": {"a": 3.265, "b": 5.614, "c": 5.153}, "sites": [["Mg", "2a", 0, 0.1706, 0], ["Zn", "2b", 0.5, 0.333, 0.5002], ["O", "2a", 0, 0.1638, 0.6163], ["O", "2b", 0.5, 0.3324, 0.1146]], "starting_structure": "an ordered model of a disordered alloy, made by putting other elements into a structure from the Materials Project or the Crystallography Open Database and relaxing it with the learned potential PET-OMat"}, "defect_in_r²SCAN": {"supercell_vectors_Å": [[-6.529, 5.614, 5.153], [-6.529, 5.614, -5.153], [-6.529, -5.614, 5.153]], "the_16_nearest_atoms_from_the_guest_by_charge_Å": {"+3": [["O", 1.37, 0.8, -1.28], ["O", -0.07, -1.76, -1.14], ["O", -0.11, 1.68, 1.27], ["O", -1.56, -0.87, 1.25], ["O", -1.74, 0.91, -1.16], ["O", 1.52, -1.01, 1.46], ["Mg", -2.01, 1.08, 0.87], ["Zn", 0.0, -2.25, 0.96], ["Mg", 1.7, 0.96, 1.64], ["Mg", -1.8, -0.97, -1.88], ["Mg", 1.6, -1.05, -2.02], ["Zn", -0.17, 1.94, -2.0], ["Zn", -0.08, 3.68, 0.73], ["Zn", 3.19, -1.92, 0.77], ["O", 3.13, -1.89, -1.2], ["Mg", -1.73, -1.01, 3.3]], "+2, not settled": [["O", 1.37, -0.8, -1.44], ["O", -1.74, -0.85, -1.12], ["O", -0.15, 1.99, -1.06], ["O", 1.4, 1.09, 1.45], ["O", -0.2, -1.72, 1.52], ["Mg", -0.19, 2.24, 1.01], ["O", -1.74, 1.04, 1.41], ["Zn", -2.04, -0.9, 1.06], ["Zn", 1.62, -0.88, 1.66], ["Mg", -0.21, -1.85, -1.96], ["Zn", 1.56, 1.13, -1.91], ["Zn", -1.86, 1.08, -1.79], ["Mg", -0.18, -3.6, 0.84], ["Mg", 3.08, 1.98, 0.86], ["O", -0.19, -3.59, -1.13], ["O", 3.07, 2.01, -1.1]], "+1": [["O", 0.07, -0.75, -1.89], ["O", 0.07, 0.98, 1.86], ["Mg", 0.11, -1.03, 2.16], ["Mg", 0.11, 1.31, -2.1], ["O", -1.47, 1.94, -1.05], ["Zn", -1.55, 1.96, 1.03], ["Zn", 1.69, 1.93, 1.0], ["O", 1.67, 1.95, -1.06], ["Zn", -1.6, -1.84, -1.74], ["O", -1.58, -1.86, 1.76], ["Zn", 1.75, -1.83, -1.72], ["O", 1.79, -1.87, 1.77], ["Mg", -3.12, -0.91, 0.99], ["O", -3.13, -0.88, -0.99], ["O", 3.29, -0.87, -0.99], ["Mg", 3.3, -0.91, 0.99]], "0": [["O", -0.97, 1.78, 0.1], ["O", 1.06, -1.74, -0.02], ["Zn", 1.72, 0.85, -1.16], ["Zn", -2.34, 0.55, -0.75], ["Mg", -0.65, -2.37, -0.75], ["Zn", 1.09, -1.32, 1.97], ["Mg", -0.59, 1.56, 2.02], ["O", -2.28, -1.39, -0.12], ["O", 1.09, 0.61, 2.54], ["Zn", -2.14, -1.27, 1.86], ["O", 1.23, 0.63, -2.96], ["O", -2.2, 0.57, 2.53], ["O", 2.98, 1.68, -0.07], ["O", -0.57, -2.28, 2.52], ["O", -2.19, 0.59, -2.71], ["Mg", -0.59, 3.47, -0.7]]}}}, "notes": {"on all the methods": ["Charges from +4 to 0 were calculated, in a supercell of 64 atoms whose images lie 10.0 Å apart. There, at one mean-value k-point, away from Γ, VASP relaxed 173 defect structures with PBEsol, and then, with r²SCAN, the best at each charge that the defect held. A relaxation stops, often at its first step in the second functional, once it is predicted to gain under 4 meV more in the first or 8 meV in the second (16 after its first step), and that gain is counted. One that runs out of steps may have up to 50 meV left. The size correction (after Kumagai and Oba) uses a static permittivity of 6.5 to 7.7 by axis. Of the structures in PBEsol, 120 began from random places, at charges of +4, +3, +2, +1 and 0, and two of these came to no usable end. An earlier best structure at each such charge was also relaxed further in PBEsol, towards a tolerance of 0.2 meV. Where PBEsol left other forms near the best there, the lowest few were relaxed in r²SCAN too. That stage, with its finds carried to nearby charges, lowered the first supercell's own state by 0.11 eV at +4, 0.08 eV at +3, 0.12 eV at +2, 0.11 eV at +1 and 0.06 eV at 0. Since the first supercell's size can decide between close structures, eight more of them, at charges of +3, +2, +1 and 0, were relaxed in r²SCAN in a larger one too. For the charge 0 such a structure lies 0.11 eV (3% of HSE06's gap) below the earlier choice there, and 0.15 eV above it in the first supercell. It takes that one's place in both cells. A structure that was replaced didn't go on to the hybrids, in which it could be the lower.", "Only its likeliest places and some random ones were calculated, so a lower one may have been missed.", "A guest that takes a host atom's site, and leaves that atom between the others, can count as this defect too, but the search often misses such forms. The values aren't compared with those of the two as separate defects, which may cost less.", "Only the nearest neighbours are listed, so longer bonds may be left out.", "Every value leaves out spin–orbit coupling, which in r²SCAN hardly changes the host's gap.", "The host was relaxed with its symmetry kept. On a coarser k-mesh that both codes took, VASP's gap with the supercell's PAW files differs from our DFT code's in HSE06 by −0.040 eV (−1.0%), and in DD-RSH-CAM by −0.059 eV (−1.0%). The conduction-band bottom is set by our DFT code's gap, so depths below it from VASP's cells would change by as much against VASP's own.", "DD-RSH-CAM's share of exact exchange comes from the electronic permittivity in r²SCAN, and wasn't made self-consistent. Fitted to the screening in the random-phase approximation on r²SCAN's bands, its inverse range is 1.39 Å⁻¹.", "The search can still miss a lower structure. In 91 settled defects of a random sample, twelve further random starting structures at each charge that they held lowered the least energy at some Fermi level by over 0.1 eV in 11, in r²SCAN's first supercell. The median of those falls was 0.4 eV (17% of the gap), and the largest 1.9 eV. Counting unstable charges too, 27 of 424 states fell by over 0.1 eV. This record's search had one more round than was tested there, and how often that still misses a structure wasn't measured.", "At a charge of +4, +3, +2, +1 and 0, the search's last stage replaced its earlier state, for a gain of under 0.5 eV. That earlier state could still be the lower in a larger supercell or a hybrid.", "To scale any error here, 0.1 eV is 2.6% of this crystal's gap in HSE06. The tests and other runs of ours that the methods' notes cite mostly used earlier builds of the programs."], "on r²SCAN": ["Aligned by the mean electrostatic potential, HSE06's valence-band top lies 0.92 eV below r²SCAN's, and its conduction-band bottom 0.29 eV above r²SCAN's, whose gap is 2.66 eV with the supercell's settings. Unless it is said below, a deep level stays put while those edges move, so its depth changes by that edge's shift.", "With r²SCAN, VASP also relaxed the states that are stable or nearly so in a larger supercell, of 160 atoms whose images lie 13.1 Å apart, and corrected them likewise. That changed their energies by −0.10 eV at +4, −0.04 eV at +3, −0.03 eV at +2, +0.23 eV at +1 and −0.06 eV at 0. The results include those changes, while the structures are the first cell's. Any other charge takes the change of the nearest one that was repeated, or of that one's earlier structure where the larger cell chose another. Counting from the valence-band top, and with the structures that the larger cell chose, the first cell alone gave (+3/+2) at 0.51 eV; (+2/+1) at 1.14 eV; (+1/0) at 2.31 eV. A still larger cell might move (+2/+1), (+1/0) and the formation energy by up to as much again, either way.", "At a charge of +2, with two unpaired electrons and 62% of the atoms' spin on one Pd, it has 6 O at 2.14 to 2.47 Å, 1 Mg at 2.47 Å and 2 Zn at 2.48 Å, and one Zn atom has moved 0.8 Å away from it. At a charge of +1, with one unpaired electron and 68% of the atoms' spin on one Pd, it has 2 O at 2.03 to 2.11 Å and 2 Mg at 2.40 to 2.47 Å, and one Mg atom has moved 1.2 Å away from it. At a charge of +3, with one unpaired electron and 55% of the atoms' spin on one Pd, it has 6 O at 2.04 to 2.34 Å, 1 Mg at 2.44 Å and 1 Zn at 2.45 Å, and one Mg atom has moved 0.9 Å away from it. At a charge of 0, it has 2 O at 2.03 Å and 1 Zn at 2.25 Å, and one Zn atom has moved 0.8 Å away from it.", "At a charge of 0 the defect can capture a hole from the valence-band top, which frees 2.02 eV. The atoms then rearrange, by 28.4 amu^½ Å in mass-weighted distance, and give 0.68 eV to phonons, so the emission peaks at 1.33 eV. That relaxation includes its change of −0.31 eV from the first supercell to the larger one in r²SCAN, since that cell changed the two charges' energies unequally. Of the first supercell's 0.99 eV, 0.37 eV is the correction for the cell's size, mostly for the ions' polarisation beyond it. The motion and its forces are only those within the cell. An atom moves by 1.5 Å or more, even to the nearest copy of the final structure. Any error in HSE06's gap passes into these energies. One pair of parabolas doesn't describe so long a move, so the phonons' energy, the Huang–Rhys factor and the barrier can't be trusted. This isn't the light of a transition within Pd's own d or f shells, which wasn't calculated. In our tests of an earlier version of this method in GaN, emission peaks were 0.15 to 0.9 eV too low, or 4 to 26% of its gap.", "Where Pd has a partly filled d or f shell, its levels are less sure, since r²SCAN misplaces such a shell. The spin isn't settled, since in the first supercell, with no unpaired electrons the charge of +2 lies only about 0.12 eV higher than with two. No run was made at a negative charge, since the search stops where PBEsol shows no level of the defect's own for more electrons, so such a state isn't ruled out.", "At a charge of +4, where it isn't stable, the last carriers may be the band's own, which only so small a cell holds near the defect. The size correction reaches 5.3 eV in the first supercell, so the energy at a charge of +4, +3 and +2 is less sure. The level (+3/+2) lies inside r²SCAN's own valence band, and would leave the gap if it moved with that edge to HSE06's. HSE06 often makes so wide a gap too narrow, by a few tenths of an eV or, in the widest, by over 2 eV, so levels may lie further from one edge or both than is given, and one just inside the true gap may be missed. The edges' error also passes into the formation energies of charged states, and of those with a shallow or localised carrier.", "The chemical potentials rest on energies at 0 K in r²SCAN, by our DFT code, of the elements, the host and any competing phases, each relaxed within its symmetry and searched for lower magnetic states in small cells. Those phases were picked from lists of known and predicted crystals by earlier calculations and learned potentials' estimates, so one may have been missed. Unmeasured cells that seem to be only the host with a little of the guest weren't counted."], "on HSE06": ["Our DFT code then relaxed the perfect cell and six of the defect's structures in HSE06, on the same lattice. The perfect cell's atoms moved by up to 0.01 Å, which gained 0.01 eV, and the defect's structures were given the same moves beforehand. The valence-band top and the gap of 3.87 eV are HSE06's by our DFT code for the crystal's own cell, whose atoms were relaxed likewise, but on a k-mesh and with its symmetry kept. That hardly changed the gap.", "At each structure's end our DFT code searched for a lower electronic state, with the net spin free. The atoms were held in that search, so it can miss a state that is lower only once they have moved. For the states that count it found none more than 0.03 eV lower.", "With r²SCAN, VASP also relaxed the states that are stable or nearly so in a larger supercell, of 160 atoms whose images lie 13.1 Å apart, and corrected them likewise. That changed their energies by −0.10 eV at +4, −0.04 eV at +3, −0.03 eV at +2, +0.23 eV at +1 and −0.06 eV at 0. HSE06 wasn't run in that cell, and its energies at those charges are given the same changes. A still larger cell might move a level by up to as much again, either way. Any other charge takes the change of the nearest one that was repeated, or of that one's earlier structure where the larger cell chose another.", "As the Fermi level rises through the gap, the defect's charge goes from +3 to +2, then +1, then 0. (+3/+2) lies 0.32 eV above the valence-band top and 3.54 eV below the conduction-band bottom. (+2/+1) lies 1.31 eV above the valence-band top and 2.55 eV below the conduction-band bottom. (+1/0) lies 2.17 eV above the valence-band top and 1.70 eV below the conduction-band bottom. No negative state was found to be stable in the gap.", "Counting from the valence-band top, the study from r²SCAN's energies, in the same gap, has (+3/+2) at 0.52 eV; (+2/+1) at 1.40 eV; (+1/0) at 2.02 eV.", "At a charge of +2, with two unpaired electrons and 62% of the atoms' spin on one Pd, it has 6 O at 2.13 to 2.46 Å, 2 Zn at 2.46 to 2.50 Å and 1 Mg at 2.47 Å, and one Zn atom has moved 0.8 Å away from it. At a charge of +3, with one unpaired electron and 55% of the atoms' spin on one Pd, it has 6 O at 2.02 to 2.31 Å, 1 Mg at 2.43 Å and 1 Zn at 2.45 Å, and one Mg atom has moved 0.9 Å away from it. At a charge of +1, with one unpaired electron and 69% of the atoms' spin on one Pd, it has 2 O at 2.01 to 2.08 Å and 1 Mg at 2.40 Å, and one Mg atom has moved 1.2 Å away from it. At a charge of 0, it has 2 O at 2.01 Å and 1 Zn at 2.26 Å, and one Zn atom has moved 0.8 Å away from it.", "The defect's own relaxation in HSE06 gained 0.10 eV at +4, 0.07 eV at +3, 0.02 eV at +2, 0.03 eV at +1 and 0.02 eV at 0.", "At a charge of 0 the defect can capture a hole from the valence-band top, which frees 2.17 eV. The atoms then rearrange, by 28.3 amu^½ Å in mass-weighted distance, and give 0.90 eV to phonons, so the emission peaks at 1.28 eV. That relaxation includes its change of −0.31 eV from the first supercell to the larger one in r²SCAN, since that cell changed the two charges' energies unequally. Of the first supercell's 1.21 eV, 0.37 eV is the correction for the cell's size, mostly for the ions' polarisation beyond it. The motion and its forces are only those within the cell. An atom moves by 1.5 Å or more, even to the nearest copy of the final structure. Any error in HSE06's gap passes into these energies. One pair of parabolas doesn't describe so long a move, so the phonons' energy, the Huang–Rhys factor and the barrier can't be trusted. This isn't the light of a transition within Pd's own d or f shells, which wasn't calculated. This hybrid's light, as it's calculated here, wasn't checked against measurement.", "Where Pd has a partly filled d or f shell, its levels are less sure, since its starting structures and spins come from semilocal functionals, and a hybrid too can misplace such a shell. No run was made at a negative charge, since the search stops where PBEsol shows no level of the defect's own for more electrons, so such a state isn't ruled out.", "HSE06 often makes so wide a gap too narrow, by a few tenths of an eV or, in the widest, by over 2 eV, so levels may lie further from one edge or both than is given, and one just inside the true gap may be missed."], "on DD-RSH-CAM": ["Our DFT code then relaxed the perfect cell and six of the defect's structures in DD-RSH-CAM, on the same lattice. The perfect cell's atoms moved by up to 0.01 Å, which gained 0.01 eV, and the defect's structures were given the same moves beforehand. The valence-band top and the gap of 5.73 eV are DD-RSH-CAM's by our DFT code for the crystal's own cell, whose atoms were relaxed likewise, but on a k-mesh and with its symmetry kept. That widened the gap by 0.01 eV. DD-RSH-CAM's share of exact exchange falls from 100% at short range to 30% at long range, which is the inverse of the crystal's electronic permittivity, and is half way between at 0.3 Å.", "At each structure's end our DFT code searched for a lower electronic state, with the net spin free. The atoms were held in that search, so it can miss a state that is lower only once they have moved. For the states that count it found none more than 0.03 eV lower.", "With r²SCAN, VASP also relaxed the states that are stable or nearly so in a larger supercell, of 160 atoms whose images lie 13.1 Å apart, and corrected them likewise. That changed their energies by −0.10 eV at +4, −0.04 eV at +3, −0.03 eV at +2, +0.23 eV at +1 and −0.06 eV at 0. DD-RSH-CAM wasn't run in that cell, and its energies at those charges are given the same changes. A still larger cell might move a level by up to as much again, either way. Any other charge takes the change of the nearest one that was repeated, or of that one's earlier structure where the larger cell chose another.", "As the Fermi level rises through the gap, the defect's charge goes from +4 to +3, then +2, then +1, then 0. (+4/+3) lies 0.91 eV above the valence-band top and 4.83 eV below the conduction-band bottom. (+3/+2) lies 1.16 eV above the valence-band top and 4.58 eV below the conduction-band bottom. (+2/+1) lies 2.68 eV above the valence-band top and 3.05 eV below the conduction-band bottom. (+1/0) lies 3.84 eV above the valence-band top and 1.89 eV below the conduction-band bottom. No negative state was found to be stable in the gap.", "Counting from the valence-band top, the study from r²SCAN's energies, in HSE06's gap of 3.9 eV, has (+3/+2) at 0.52 eV; (+2/+1) at 1.40 eV; (+1/0) at 2.02 eV. That puts (+3/+2) 3.35 eV, (+2/+1) 2.47 eV and (+1/0) 1.85 eV below HSE06's conduction-band bottom.", "At a charge of +2, with two unpaired electrons and 67% of the atoms' spin on one Pd, it has 6 O at 2.12 to 2.44 Å, 1 Mg at 2.45 Å and 2 Zn at 2.46 to 2.51 Å, and one Zn atom has moved 0.9 Å away from it. At a charge of +3, with one unpaired electron and 62% of the atoms' spin on one Pd, it has 6 O at 1.99 to 2.30 Å and 1 Mg at 2.42 Å, and one Mg atom has moved 0.9 Å away from it. At a charge of +1, with one unpaired electron and 78% of the atoms' spin on one Pd, it has 2 O at 2.02 to 2.08 Å and 2 Mg at 2.38 to 2.44 Å, and one Mg atom has moved 1.2 Å away from it. At a charge of +4, it has 6 O at 1.95 to 2.09 Å, and one Mg atom has moved 0.9 Å away from it. At a charge of 0, it has 2 O at 2.01 Å and 1 Zn at 2.27 Å, and one Zn atom has moved 0.8 Å away from it.", "The defect's own relaxation in DD-RSH-CAM gained 0.30 eV at +4, 0.18 eV at +3, 0.06 eV at +2, 0.07 eV at +1 and 0.05 eV at 0.", "At a charge of +2 the defect can capture an electron from the conduction-band bottom, which frees 3.05 eV. The atoms then rearrange, by 30.5 amu^½ Å in mass-weighted distance, and give 1.63 eV to phonons, so the emission peaks at 1.42 eV. That relaxation includes its change of −0.24 eV from the first supercell to the larger one in r²SCAN, since that cell changed the two charges' energies unequally. Of the first supercell's 1.87 eV, 0.37 eV is the correction for the cell's size, mostly for the ions' polarisation beyond it. The motion and its forces are only those within the cell. An atom moves by 1.5 Å or more, even to the nearest copy of the final structure. Any error in DD-RSH-CAM's gap passes into these energies. So this capture's relaxation probably includes a step from one well to another, which one pair of parabolas doesn't describe, and no phonon energy, Huang–Rhys factor, barrier or width is given. This isn't the light of a transition within Pd's own d or f shells, which wasn't calculated. This hybrid's light, as it's calculated here, wasn't checked against measurement.", "Where Pd has a partly filled d or f shell, its levels are less sure, since its starting structures and spins come from semilocal functionals, and a hybrid too can misplace such a shell. No run was made at a negative charge, since the search stops where PBEsol shows no level of the defect's own for more electrons, so such a state isn't ruled out.", "In our tests on oxides of Zn, Cd or main-group metals, DD-RSH-CAM's gap was usually wider than the measured one, in nine of them by 0.7 eV on average. So this gap may be too wide, and levels may lie nearer one edge or both than is given.", "No charge more positive than +4 was calculated, though it may reach one, so a level may be missing, and the formation energy too high."]}, "run_times": ["HSE06 single point, with a search for lower states, in our DFT code, 2 runs (64 to 65 atoms): 159 to 276 s each on 8 vCPUs (AMD EPYC).", "HSE06 relaxation, with a search for lower states, in our DFT code, 8 runs (64 to 65 atoms): 133 to 746 s each on 8 vCPUs (AMD EPYC, Intel Xeon).", "HSE06 band edges of the host in our DFT code (8 atoms): 12 s on 16 vCPUs (AMD EPYC).", "HSE06 relaxation of the host's own cell in our DFT code (8 atoms): 16 s on 8 vCPUs (AMD EPYC).", "HSE06 band edges of the host in our DFT code (8 atoms): 24 s on 8 vCPUs (AMD EPYC).", "DD-RSH-CAM single point, with a search for lower states, in our DFT code, 2 runs (64 to 65 atoms): 240 to 802 s each on 8 vCPUs (AMD EPYC).", "DD-RSH-CAM relaxation, with a search for lower states, in our DFT code, 8 runs (64 to 65 atoms): 191 to 1,554 s each on 8 vCPUs (AMD EPYC, Intel Xeon).", "DD-RSH-CAM band edges of the host in our DFT code (8 atoms): 14 s on 16 vCPUs (AMD EPYC).", "DD-RSH-CAM relaxation of the host's own cell in our DFT code (8 atoms): 81 s on 8 vCPUs (Intel Xeon).", "DD-RSH-CAM band edges of the host in our DFT code (8 atoms): 54 s on 8 vCPUs (Intel Xeon).", "HSE06 single point of a reference in our DFT code (1 atoms): 21 s on 8 vCPUs (AMD EPYC).", "r²SCAN single point, with a search for lower states, in our DFT code, 5 runs (64 to 65 atoms): 29 to 179 s each on 8 vCPUs (AMD EPYC, Intel Xeon).", "r²SCAN single point of a reference in our DFT code (1 atoms): 3 s on 8 vCPUs (AMD EPYC).", "G₀W₀ of the host in our DFT code (8 atoms): 10 s on 16 vCPUs (AMD EPYC).", "G₀W₀ of a doped supercell in our DFT code (65 atoms): 84 s on 16 vCPUs (AMD EPYC)."]}